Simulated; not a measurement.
{"formula": "HgAlTeI", "space_group": "P3m1", "property": "refractive index and optical absorption", "method": {"name": "r²SCAN+rVV10 by independent particles, moved to HSE06's gap, without excitons, local fields, phonons or spin–orbit coupling", "program": "dft", "known_error": "In our tests on 54 crystals with direct gaps over 1.2 eV, it missed the refractive index measured below the gap by 3% on average, while Abbe numbers were about a quarter too high, and absorption near the edge was often only half the measured."}, "notes": ["Local fields would lower the index and the absorption most for light polarised perpendicular to its layers. In our tests on four layered semiconductors, that index less the one within the layers was 0.2 to 0.6 too high, so a large birefringence may be half the real one, and a small one many times too small or of the wrong sign.", "The onsets share the error of HSE06's gap. In our tests on 150 semiconductors to which it gave 1 to 4 eV, HSE06 missed the measured gap by 0.3 eV on average, and was up to about 1 eV too narrow in ionic ones.", "The remaining notes are on the crystal's structure and ground state.", "The gap in r²SCAN+rVV10 is typically 20 to 30% too narrow, by our tests.", "With spin–orbit coupling a gap in r²SCAN+rVV10 is usually too narrow, so it needn't be nearer the real one than the gap without."], "caution": "Some of these results are doubtful; see the notes after them.", "values": {"refractive_index_at_long_wavelengths": 2.47, "electronic_permittivity": 6.1, "refractive_index_at_589_nm": 2.7, "refractive_index_at_589_nm_by_polarisation": {"across c": 2.66, "along c": 2.78}, "birefringence_at_long_wavelengths": 0.1, "birefringence_at_589_nm": 0.123, "abbe_number": null, "onset_of_direct_absorption_at_1_per_μm_eV": 2.72, "onset_above_band_gap_eV": 0.14, "onset_of_direct_absorption_at_10_per_μm_eV": 3.02, "direct_absorption_at_589_nm_per_μm": 0, "efficiency_of_an_ideal_solar_cell_0.5_μm_thick_by_direct_absorption_percent": 7.8}, "structure": {"cell": {"a": 4.113, "c": 9.678}, "sites": [["Hg", "1a", 0, 0, 0], ["Al", "1b", "1/3", "2/3", 0.4424], ["Te", "1c", "2/3", "1/3", 0.3167], ["I", "1b", "1/3", "2/3", 0.6981]], "relaxed_in": "r²SCAN+rVV10", "starting_structure": "a calculated one from the Alexandria database"}, "ground_state": {"method": "r²SCAN+rVV10", "program": "dft", "energy_above_hull_meV_per_atom": 82, "magnetic_order": "none"}, "notes_on_the_results": {"notes": ["Every transition is moved up by 0.24 eV, which makes the least direct gap 2.72 eV, as in HSE06. The band gap in HSE06 is 2.59 eV, and without phonons nothing is absorbed between the two.", "The transition across r²SCAN+rVV10's least direct gap, at M, is allowed: its Kane energy 2|p|²/m is 1.91 eV, as a mean over polarisations (0.86 across c and 4.0 along c).", "The polarisations' onsets lie close together: their spread, from where one reaches 1 per μm to where all do, is 0.01 eV.", "Up to 10 eV, the mean ε₂, smoothed by 0.1 eV, has peaks of 14 at 4.8 eV, 10 at 5.7 eV and 5.3 at 7.7 eV.", "The mean index rises by 0.2575 from 656 to 486 nm, for an Abbe number of 6.6, which doesn't count, since the crystal absorbs at or near those wavelengths.", "Sunlight (AM1.5G) offers 5.2 mA/cm² above the band gap of 2.59 eV, of which a film 500 nm thick on a mirror, with no reflection at its front, absorbs 3.7 by direct transitions. With only the radiative loss of a perfect absorber with that gap, a film's efficiency would be 7.8%.", "Spin–orbit coupling, which is left out, narrows the least direct gap by 0.18 eV, and may move the onsets by as much. A solar cell's efficiency could be far from this one.", "The remaining notes are on the crystal's structure and ground state.", "The crystal's relaxation moved far from the starting structure.", "The crystal's relaxation began in space group Cm with 4 atoms in the primitive cell, and ended within 0.03 Å of the higher symmetry of space group P3m1."]}, "run_times": {"this_property": ["HSE06 single point with band energies (4 atoms, 72 k-points, bands at 4 k-points): 20 s on 16 vCPUs (Intel Xeon).", "r²SCAN+rVV10 single point with independent-particle optics (4 atoms, 120 k-points, 60-point k-mesh for the optics, 53 bands, k·p interpolation between the k-points): 52 s on 4 vCPUs (Intel Xeon).", "r²SCAN+rVV10 single point with independent-particle optics (4 atoms, 120 k-points, 1 k-point for the optics, 9 empty bands): 29 s on 4 vCPUs (Intel Xeon).", "Together these used 11 vCPU-minutes."]}}